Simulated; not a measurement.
{"formula": "FeRh2Pd", "space_group": "P4/mmm", "property": "magnetic ground state among collinear orders", "method": {"name": "r²SCAN", "program": "dft", "known_error": "On metals of V to Ni other than oxides and halides in our tests, it told rightly whether a magnet has a net moment or is an antiferromagnet in 82 of 96, made strong magnets' net moments 14% too large on average, and gave moments to 13 of 22 that have no magnetic order. Its competing phases and elements may have used any of our builds. Put on one zero, their energies agreed within 0.13 meV per atom in nine of ten, but about one magnetic run in fifty ended in another state."}, "notes": ["The moments are spins alone, and a site's is that within a sphere whose radius is about 0.4 of its atom's shortest bond.", "r²SCAN puts the magnetic metals Cr, Fe and Co too low in energy beside many of their compounds, so one that has been made can seem unstable, most of all where that element is among its competing phases.", "Plain r²SCAN's moments in the antiferromagnetic metals that we tested were about right where the measured ones are large, but 1 to 2 μB too high where those are about 2 μB or less. Plain r²SCAN also gives moments, small or large, to many metals that have no magnetic order."], "caution": "Some of these results are doubtful; see the notes after them.", "structure": {"cell": {"a": 2.749, "c": 7.278}, "sites": [["Fe", "1a", 0, 0, 0], ["Rh", "2h", 0.5, 0.5, 0.2293], ["Pd", "1b", 0, 0, 0.5]], "relaxed_in": "r²SCAN", "starting_structure": "a calculated one from the Alexandria database"}, "values": {"magnetic_order": "antiferromagnetic", "kind_of_order_is_decided_in_this_method": true, "net_moment_μB_per_formula_unit": 0.0, "site_moments_μB": {"Fe": [3.23, -3.23], "Rh": [0.28, -0.28]}, "list_of_orders": [{"order": "the ground state's order (spins opposed in half of the Fe–Fe pairs at 2.75 Å, half at 3.89 Å and none at 7.28 Å)", "energy_meV_per_magnetic_atom": -65}, {"order": "spins opposed in none of the Fe–Fe pairs at 2.75 Å, none at 3.89 Å and all at 7.28 Å", "energy_meV_per_magnetic_atom": -27}, {"order": "spins opposed in all of the Fe–Fe pairs at 2.75 Å, none at 3.89 Å and all at 7.28 Å", "energy_meV_per_magnetic_atom": -13.0}, {"order": "parallel spins", "energy_meV_per_magnetic_atom": 0}]}, "ground_state": {"method": "r²SCAN", "program": "dft", "energy_above_hull_meV_per_atom": 89}, "notes_on_the_results": {"notes": ["By their coarse meshes of k-points, the list's energies can be several meV off.", "Spins are opposed in half of the Fe–Fe pairs at 2.75 Å and in half at 3.89 Å. The spins form (110) layers 1.9 Å apart, two up and two down.", "This is the lowest state found from 16 collinear starts. The list's distances and energies, per Fe, are from rougher runs with fewer k-points, on one structure close to the final one. With the two compared states relaxed and with the full k-points, this state lies 19.1 meV per Fe below parallel spins. The list leaves out further states, from +0.5 up.", "By our own fit to the orders' energies, the couplings compete. So a non-collinear order, which this search leaves out, is likely to be lower.", "In its magnetic order, a distortion shifts atoms by up to 0.03 Å, which is averaged out in the structure that is given."]}}